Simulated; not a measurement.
{"formula": "Ca2PdSn6", "space_group": "Amm2", "property": "electric field gradients and quadrupole couplings", "method": {"name": "r²SCAN", "program": "our DFT code", "known_error": "In our tests on 74 crystals, 83 quadrupole couplings of various elements lay typically 10% from the measured ones, and within 25% four times in five, though small ones can be far off."}, "notes": ["The gradients are for atoms at rest. Vzz is the tensor's principal value of largest size. A coupling is the size of eQVzz/h, for the isotope's tabulated quadrupole moment Q (Stone, IAEA, INDC(NDS)-0833, 2021). A site's number counts its element's sites in the structure's order.", "Spin–orbit coupling is left out, which can move the gradients at and beside Sn. In our tests it moved some heavy elements' by next to nothing, and Bi's in Bi₂Se₃ by over half.", "The gradient at Pd is what is left of large parts that cancel. In our repeats of gradients over 0.3 × 10²¹ V/m² that passed our other checks, our DFT code's and VASP's sizes differed by over a quarter at 3 of 36 sites of Pd and 12 of 55 of Pt.", "The remaining notes are on the crystal's structure and ground state.", "r²SCAN puts grey tin, the reference for Sn, about 0.1 eV per atom too far below white tin, the metal (against the real difference in Mehl et al., arXiv:2010.07168). So a metal's formation energy can be about 0.1 eV too high for each Sn atom, as our fit to measured intermetallics also finds, with a wide scatter. That changes its energy above the hull only where elemental Sn is a competing phase."], "values": {"sites": {"Ca1": {"Vzz_1e21_V_per_m2": 1.1, "asymmetry": 0.56, "Vzz_axis": "along c", "isotope": "43Ca", "quadrupole_coupling_size_MHz": 1.08, "highest_NQR_line_MHz": 0.225}, "Ca2": {"Vzz_1e21_V_per_m2": -0.71, "asymmetry": 0.13, "Vzz_axis": "along b", "isotope": "43Ca", "quadrupole_coupling_size_MHz": 0.705, "highest_NQR_line_MHz": 0.151}, "Pd": {"Vzz_1e21_V_per_m2": -4.18, "asymmetry": 0.35, "isotope": "105Pd", "quadrupole_coupling_size_MHz": 66.6, "highest_NQR_line_MHz": 19.5}, "Sn1": {"Vzz_1e21_V_per_m2": 12.4, "asymmetry": 0.72}, "Sn2": {"Vzz_1e21_V_per_m2": -8.64, "asymmetry": 0.48}, "Sn3": {"Vzz_1e21_V_per_m2": 11.9, "asymmetry": 0.66}, "Sn4": {"Vzz_1e21_V_per_m2": -8.12, "asymmetry": 0.75}, "Sn5": {"Vzz_1e21_V_per_m2": -5.57, "asymmetry": 0.39}, "Sn6": {"Vzz_1e21_V_per_m2": -7.53, "asymmetry": 0.01}}}, "structure": {"cell": {"a": 4.49, "b": 4.427, "c": 24.456}, "sites": [["Ca", "2a", 0, 0, 0], ["Ca", "2a", 0, 0, 0.3375], ["Pd", "2b", 0.5, 0, 0.5539], ["Sn", "2a", 0, 0, 0.6136], ["Sn", "2a", 0, 0, 0.7316], ["Sn", "2b", 0.5, 0, 0.115], ["Sn", "2b", 0.5, 0, 0.2332], ["Sn", "2b", 0.5, 0, 0.4475], ["Sn", "2b", 0.5, 0, 0.8746]], "relaxed_in": "r²SCAN", "starting_structure": "a calculated one from the Alexandria database"}, "ground_state": {"method": "r²SCAN", "program": "our DFT code", "energy_above_hull_meV_per_atom": 50, "magnetic_order": "none"}, "notes_on_the_results": {"notes": ["At Pd, Sn1, Sn2, Sn3, Sn4, Sn5 and Sn6, a coarser mesh of k-points may change the gradient by up to a quarter, or by 0.04 × 10²¹ V/m² where it is small."]}, "run_times": {"this_property": ["Our DFT code, r²SCAN single point with electric field gradients, 2 runs (9 atoms): 20 s (800 k-points) and 38 s (1,800 k-points) on 16 vCPUs (AMD EPYC)."]}}